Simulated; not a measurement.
{"formula": "Ce2Ni2In", "space_group": "P4/mbm", "property": "Bader charges", "method": {"name": "r²SCAN, with Bader's analysis of the density", "program": "our DFT code", "known_error": "In our tests on over 100 crystals, our DFT code's and VASP's mean charges of an element differed by 0.01 e in the median, and by about 0.3 e at most, in perchlorates, where our DFT code's match a calculation with all the electrons."}, "notes": ["A Bader charge is not an oxidation state: in a salt it's usually smaller, and in an alloy it also counts how the atoms share the space.", "Our own script averages the atoms' charges, and gives any maximum of the density on a bond between two like atoms of a non-metal or metalloid to those atoms.", "Electrons between the atoms, as in an electride, count as an atom's unless the density has a maximum there.", "The remaining notes are on the crystal's structure and ground state.", "r²SCAN leaves the 4f electron of trivalent Ce at the Fermi level, which can make an insulator a metal. A partly filled 4f shell has several states in r²SCAN, and a calculation can end in one that is up to 0.1 eV per atom above the lowest."], "structure": {"cell": {"a": 7.516, "c": 3.597}, "sites": [["Ce", "4g", 0.1722, 0.6722, 0], ["Ni", "4h", 0.3746, 0.8746, 0.5], ["In", "2b", 0, 0, 0.5]], "relaxed_in": "r²SCAN", "starting_structure": "a calculated one from the Materials Project"}, "values": {"mean_charges_e": {"Ce": 1.22, "Ni": -0.96, "In": -0.52}, "mean_basin_volumes_Å3": {"Ce": 20.4, "Ni": 17.9, "In": 25.0}}, "ground_state": {"method": "r²SCAN", "program": "our DFT code", "energy_above_hull_meV_per_atom": 0, "magnetic_order": "none"}, "notes_on_the_results": {"notes": ["The remaining notes are on the crystal's structure and ground state.", "One compound that might be among its lowest competing phases, Ce₁₁Ni₄In₉ (from the Materials Project, space group Cmmm, with 24 atoms in its primitive cell), went uncalculated, so the energy above the hull may be too low."]}, "run_times": {"this_property": ["Our DFT code, r²SCAN single point with Bader charges (10 atoms, 448 k-points): 75 s on 4 vCPUs (AMD EPYC)."]}}